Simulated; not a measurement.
{"formula": "Sc2Mg3Fe2", "space_group": "Cmmm", "property": "magnetocrystalline anisotropy and orbital moments", "method": {"name": "r²SCAN with spin–orbit coupling, in the projected form, by second variation, summed by tetrahedra", "program": "dft", "known_error": "On 20 ferromagnetic metals in our tests, given their measured structures and orders, it had the measured easy direction for 16 and the anisotropy constant within a factor of two for 10, but another order can reverse its sign. r²SCAN has no unique form for spins that can tilt. On 60 random magnets with small cells, in the DFT code but with smearing, older PAW data and coarser k-meshes, the spin–orbit part in its multicollinear form, which we trust less, differed from the projected form's by a median of 21%, and had the other sign for 6. In the projected form, second variation came within 10% of self-consistent runs for 56 of the 58 of those that had both."}, "notes": ["These values belong to the calculated collinear order, which may well not be the real one, and another order would have others.", "The anisotropy is for 0 K, and includes the dipolar energy. We haven't tested the orbital moments against measurements.", "The remaining notes are on the crystal's structure and ground state.", "r²SCAN puts the magnetic metals Cr, Fe and Co too low in energy beside many of their compounds, so one that has been made can seem unstable, most of all where that element is among its competing phases.", "r²SCAN can give a metal moments that are too large, or that the real one lacks, and can choose the wrong order."], "values": {"anisotropy_constant_MJ_per_m3": 0.38, "anisotropy_energy_meV_per_magnetic_atom": 0.17, "easy_axis": "c", "hard_axis": "b", "direction_is_clear_of_the_k_point_error": true, "orbital_moments_μB": {"spins along c": {"Sc": -0.003, "Fe": 0.048}, "spins along a": {"Sc": -0.006, "Fe": 0.047}}}, "structure": {"cell": {"a": 3.833, "b": 21.285, "c": 3.413}, "sites": [["Sc", "4i", 0, 0.1758, 0], ["Mg", "2a", 0, 0, 0], ["Mg", "4j", 0, 0.4164, 0.5], ["Fe", "4j", 0, 0.282, 0.5]], "relaxed_in": "r²SCAN", "starting_structure": "a guess, made by putting other elements into a structure that a learned potential had relaxed, and scaling its cell"}, "ground_state": {"method": "r²SCAN", "program": "dft", "energy_above_hull_meV_per_atom": 82, "magnetic_order": "antiferromagnetic"}, "notes_on_the_results": {"notes": ["In the calculated order, spins are parallel out to 9.03 Å, and opposed in all of the Fe–Fe pairs at 9.28 Å and in none at 9.68 Å. The real crystal's pattern can be another.", "Spin–orbit coupling is added to the collinear state by second variation. In r²SCAN the spin moments within atomic spheres are Sc ±0.33, Fe ±2.46 μB. The magnetic atoms are taken to be those of Fe.", "The easiest direction is c. Spins along a cost 0.165 meV per magnetic atom more, and along b, the hardest, 0.187. The barrier between the first two is K = 0.381 MJ/m³, to within about 0.001 from the k-points and how they are summed.", "In meV per magnetic atom, the energy along a less that along c is made of +0.195 from spin–orbit coupling in second variation with smearing, +0.000 from removing the smearing and −0.029 from the dipolar fields between the atoms (without a sample's shape). Half the change in each element's spin–orbit energy is Sc −0.009, Mg +0.000, Fe +0.201. That splits what two elements cause together equally between them, and would add up to the first part if second order were exact.", "Orbital moments are means over a site's atoms, projected on orthogonalised (Löwdin) atomic orbitals, in second variation, and positive where parallel to the atom's spin.", "The dipolar part is summed over the spin density of the run without spin–orbit coupling. It leaves out each atom's field on itself, taking an atom to be all the points that lie nearest to it. With touching spheres as the atoms, it would be −0.030 meV per magnetic atom, in place of −0.029.", "In its projected form, r²SCAN sees the spin density only along the direction that is being tested, so a tilt of the spins away from that direction has no exchange field.", "The finest k-mesh has 1,296 points. The directions' energies are summed on it by tetrahedra, which have no smearing but converge more slowly with the k-mesh. The density, the spin and orbital moments and the elements' shares have a Gaussian smearing of 0.1 eV. The PAW data and the cutoff, of 561 eV, are the defaults of the DFT code."]}, "run_times": {"this_property": ["r²SCAN single point (14 atoms, 162 k-points, spin-polarised): 24 s on 8 vCPUs (Intel Xeon).", "NumPy and SciPy, dipolar sum over the spin density: 7 s on 8 vCPUs (Intel Xeon).", "r²SCAN single point with force-theorem magnetic anisotropy, continued from the converged state, 2 runs (14 atoms, 162 k-points, spin-polarised): 1.7 min and 5.1 min (1,296-point k-mesh for the non-self-consistent bands) on 8 vCPUs (Intel Xeon).", "Together these used 58 vCPU-minutes."]}}